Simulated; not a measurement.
{"formula": "MnPd4Cu4", "space_group": "I4/mmm", "property": "magnetic ground state among collinear orders", "method": {"name": "r²SCAN", "program": "dft", "known_error": "On metals of V to Ni other than oxides and halides in our tests, it told rightly whether a magnet has a net moment or is an antiferromagnet in 82 of 96, made strong magnets' net moments 14% too large on average, and gave moments to 13 of 22 that have no magnetic order. Its competing phases and elements may have used any of our builds. Put on one zero, their energies agreed within 0.13 meV per atom in nine of ten, but about one magnetic run in fifty ended in another state."}, "notes": ["The moments are spins alone, and a site's is that within a sphere whose radius is about 0.4 of its atom's shortest bond.", "Moments that are too large can reverse the polarisation's sign, as they do in iron.", "In our tests r²SCAN made most magnetic metals' net moments too large, a few by over half. A weak moment can be several times too large, and even a large one may not be real."], "caution": "Some of these results are doubtful; see the notes after them.", "values": {"magnetic_order": "ferromagnetic", "kind_of_order_is_decided_in_this_method": true, "net_moment_μB_per_formula_unit": 4.61, "magnetisation_T": 0.45, "site_moments_μB": {"Mn": 3.97, "Pd": 0.1, "Cu": 0.04}, "spin_polarisation_at_fermi_level_percent": -11, "list_of_orders": [{"order": "parallel spins", "energy_meV_per_magnetic_atom": 0}, {"order": "spins opposed in none of the Mn–Mn pairs at 3.82 Å and 1/4 at 5.93 Å", "energy_meV_per_magnetic_atom": 18.3}, {"order": "spins opposed in none of the Mn–Mn pairs at 3.82 Å and all at 5.93 Å", "energy_meV_per_magnetic_atom": 27}, {"order": "spins opposed in none of the Mn–Mn pairs at 3.82 Å and half at 5.93 Å", "energy_meV_per_magnetic_atom": 36}, {"order": "spins opposed in all of the Mn–Mn pairs at 3.82 Å and half at 5.93 Å", "energy_meV_per_magnetic_atom": 57}]}, "structure": {"cell": {"a": 7.937, "c": 3.826}, "sites": [["Mn", "2a", 0, 0, 0], ["Pd", "8i", 0.322, 0, 0], ["Cu", "8h", 0.3335, 0.3335, 0]], "relaxed_in": "r²SCAN", "starting_structure": "a calculated one from the Alexandria database"}, "ground_state": {"method": "r²SCAN", "program": "dft", "energy_above_hull_meV_per_atom": 42}, "notes_on_the_results": {"notes": ["By their coarse meshes of k-points, the list's energies can be several meV off.", "The polarisation is averaged over about 0.1 eV, and is negative since it favours the minority spin.", "This is the lowest state found from five collinear starts. The list's distances and energies, per Mn, are from rougher runs with fewer k-points, on the structure relaxed from parallel spins. With the two compared states relaxed and with the full k-points, the best other state (spins opposed in none of the pairs at 3.82 Å and all at 5.93 Å) lies 9.6 meV per Mn higher."]}}